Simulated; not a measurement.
{"formula": "LaFeAs2", "space_group": "Pmma", "property": "electric field gradients and quadrupole couplings", "method": {"name": "r²SCAN", "program": "dft", "known_error": "In our tests on 74 crystals, none a known magnet or with a U, 83 quadrupole couplings lay typically 10% from the measured ones, but small ones can be far off, and in four salts with nearly degenerate d orbitals Fe's Mössbauer splittings were mostly 1.6 to 3 times too large."}, "notes": ["The gradients are for atoms at rest. Vzz is the tensor's principal value of largest size. A coupling is the size of eQVzz/h, for the isotope's tabulated quadrupole moment Q (Stone, IAEA, INDC(NDS)-0833, 2021). A site's number counts its element's sites in the structure's order.", "The gradients are those of the magnetic state, whose order, uneven filling of the orbitals or slight distortion can give a site a gradient or an asymmetry that the structure's symmetry forbids. Where it makes a site's atoms differ, the largest is given. An NQR line leaves out the hyperfine field of that order, which would split it.", "The remaining notes are on the crystal's structure and ground state.", "r²SCAN puts the magnetic metals Cr, Fe and Co too low in energy beside many of their compounds, so one that has been made can seem unstable, most of all where that element is among its competing phases.", "r²SCAN can give a metal moments that are too large, or that the real one lacks, and can choose the wrong order."], "caution": "Some of these results are doubtful; see the notes after them.", "structure": {"cell": {"a": 5.614, "b": 5.675, "c": 10.624}, "sites": [["La", "2e", 0.25, 0, 0.2664], ["La", "2f", 0.25, 0.5, 0.7209], ["Fe", "4g", 0, 0.2749, 0], ["As", "2e", 0.25, 0, 0.8688], ["As", "2f", 0.25, 0.5, 0.1545], ["As", "4h", 0, 0.2282, 0.5]], "relaxed_in": "r²SCAN", "starting_structure": "a guess, made by putting other elements into a known structure and scaling its cell"}, "values": {"sites": {"La1": {"Vzz_1e21_V_per_m2": 4.02, "asymmetry": 0.52, "isotope": "139La", "quadrupole_coupling_size_MHz": 20.0, "highest_NQR_line_MHz": 4.17}, "La2": {"Vzz_1e21_V_per_m2": 5.29, "asymmetry": 0.86, "isotope": "139La", "quadrupole_coupling_size_MHz": 26.4, "highest_NQR_line_MHz": 5.21}, "Fe": {"Vzz_1e21_V_per_m2": -2.35, "asymmetry": 0.5}, "As1": {"Vzz_1e21_V_per_m2": -2.99, "asymmetry": 0.76, "Vzz_axis": "along a", "isotope": "75As", "quadrupole_coupling_size_MHz": 22.5, "highest_NQR_line_MHz": 12.3}, "As2": {"Vzz_1e21_V_per_m2": -1.2, "asymmetry": 0.2, "Vzz_axis": "along b", "isotope": "75As", "quadrupole_coupling_size_MHz": 9.04, "highest_NQR_line_MHz": 4.55}, "As3": {"Vzz_1e21_V_per_m2": -27.6, "asymmetry": 0.06, "Vzz_axis": "along c", "isotope": "75As", "quadrupole_coupling_size_MHz": 208, "highest_NQR_line_MHz": 104}}}, "ground_state": {"method": "r²SCAN", "program": "dft", "energy_above_hull_meV_per_atom": 40, "magnetic_order": "antiferromagnetic"}, "notes_on_the_results": {"notes": ["By Löwdin's projections, As1's p orbital along the axis of Vzz holds 1.38 electrons, and the two across it 1.36 each on average; As2's p orbital along the axis of Vzz holds 1.34 electrons, and the two across it 1.35 each on average; As3's p orbital along the axis of Vzz holds 1.41 electrons, and the two across it 1.02 each on average. These counts move charge from anions to cations, so they compare only between sites with like neighbours, and to about 0.03 electron. In our tests such counts followed large changes of a gradient, but not always those of about 10%.", "At La1, La2 and Fe, a coarser mesh of k-points may change the gradient by up to a quarter, or by 0.04 × 10²¹ V/m² where it is small.", "Where the asymmetry is near 1, Vzz's sign and axis say little.", "The remaining notes are on the crystal's structure and ground state.", "The crystal's relaxation began in space group P4/nmm with 8 atoms in the primitive cell, and didn't keep that symmetry.", "Against the structure on which the magnetic orders were first compared, the lowest one's relaxation strains the crystal by up to 2.0% and shifts atoms by up to 0.18 Å."]}, "run_times": {"this_property": ["r²SCAN single point with electric field gradients, 2 runs (32 atoms, spin-polarised): 84 s (84 k-points) and 2.0 min (160 k-points) on 16 vCPUs (AMD EPYC).", "r²SCAN single point (32 atoms, 256 k-points, spin-polarised): 5.7 min on 16 vCPUs (AMD EPYC).", "Together these used 2.4 vCPU-hours."]}}